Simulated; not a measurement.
{"property": "core-level binding energies and their shifts (XPS)", "surface": "α-quartz SiO₂(0001) with 9.7 geminal silanols per nm²", "species": "Hf(NEtMe)4 (tetrakis(ethylmethylamido)hafnium), after a reaction on the surface. It has become C12H33HfN4 (with H from the slab, bonded to the surface's O). Within the adsorbate 1 C–H bond opened and 1 N–H bond formed. Within the slab 2 O–H bonds opened and 1 O–H bond formed.", "structure_from": "r²SCAN+rVV10 in our DFT code relaxed it, after a search with a learned potential. That search was for the whole adsorbate and met this product on the way, so other products may lie lower, and the barrier to it wasn't calculated. In that functional it lies at -2.04 eV from the clean slab and the free adsorbate.", "series": ["Core levels of the products of the adsorption of compounds of Hf on α-quartz SiO₂(0001) with 9.7 geminal silanols per nm², changing the ligands", "Core levels of the products of the adsorption of Hf(NEtMe)4 on hydroxylated SiO₂, changing its form and face"], "slab": "The slab was cut from the bulk crystal, with five planes of Si. Its lowest layers are held at the bulk's places, and their cut bonds are capped with OH. Its top was annealed with the learned potential PET-MAD-S 1.6, and r²SCAN+rVV10 then chose among several forms. Here its cell has 35 Si, 84 O, 60 H, Hf, 12 C and 4 N in all, on 1.44 nm², which makes 0.70 of the added species per nm².", "definition": "A binding energy is the energy that takes one electron out of that atom's core shell, with the other electrons relaxed and the nuclei held, as in the main line of an X-ray photoelectron spectrum (XPS). It counts from the clean face's vacuum level, with the substrate's own lines held where they are on the clean face, as spectra are aligned in practice. A measured spectrum counts from the sample's Fermi level, and so lies several eV lower, so it's the distances between the lines here, the substrate's included, that compare with one. A shift is this line less the other, so that a positive one is a higher binding energy. Its initial-state part is the change in the depth of the shell's Kohn–Sham level without a hole, and its final-state part is the rest, which is negative where the hole is better screened. Satellites, multiplets and vibrations are left out.", "method": "Plane-wave PAW DFT in VASP 6.6.1, in r²SCAN, HSE06 and PBEsol, all on that one structure, with a cutoff of 450 eV, real-space projectors, Gaussian smearing of 0.05 eV, the Γ point, and the Coulomb kernel cut off across the vacuum. The PAW files are Si_GW, O, H, Hf_sv_GW, C and N_GW. Each energy is the difference of two self-consistent total energies, with and without the hole (ΔSCF). The hole is spherical and has no spin, and the rest of the core is frozen. The runs have no spin. The electron leaves the slab. Our own classical correction turns the thin slab, with a hole in every cell, into a thick solid with one hole. It treats the hole as a charge in a layered dielectric (after Komsa and Pasquarello, Phys. Rev. Lett. 110, 095505, 2013), whose permittivity is the slab's own answer to a field in r²SCAN. With a hole the bands' fillings are held, with few or no empty bands, so VASP's warnings of too few bands and of their order are expected. The energy is minimised until a step gains under 3 meV, or for at most 16 steps (twice, if those still gain over 30), in PBEsol from the ground state's orbitals, and then in each other functional from the last one's. That aims at the state which grows out of the ground state, though where the hole pulls an empty level down, electrons can drift into it. Charges are Bader's, from critic2, and count the hole's own. They're only a rough guide to a shift, since a hole makes its atom's basin swell, and the border between two atoms of one element moves easily. So a species' gain of Bader electrons overstates what the hole draws from the slab, most of all where its atom is bonded to the surface. A bond here is a distance within about 0.4 Å of the sum of two covalent radii.", "scale": "The calculation gives only differences, so each functional is made to match one measured line of each element, which no shift depends on: Hf 4f7/2 at 14.2 eV from the Fermi level in hafnium (as given by the X-Ray Data Booklet), with HSE06 made to match r²SCAN on HfCl4 gas instead; N 1s at 405.52 eV in NH3 gas (as given by Jana and Herbert, 2023); C 1s at 290.84 eV in CH4 gas (as given by Wang and Chong, 2025); O 1s at 539.9 eV in H2O gas (as given by Ozaki et al., 2016); Si 2p3/2 at 107.1 eV in SiH4 gas (our estimate from the 107.3 eV that Ozaki et al., 2016 give for Si 2p, which we take for the doublet's centre). ", "known_errors": "Our lab check was on OH, water and small molecules on oxides, half of them on TiO₂. r²SCAN missed 14 measured shifts between two lines of one element in one sample by 0.30 eV on average, or 11% of their mean size (HSE06 by 0.31 eV and PBEsol by 0.29 eV), and by 1.1 at most, and had the right sign in 14 of the 14 of 0.2 eV or more. It missed 4 distances between lines of unlike elements by 0.34 eV on average, or 0.16% (HSE06 by 0.26 eV and PBEsol by 0.53 eV), and by 0.5 at most. That met our own marks. It had no case like this one, with such a species on this sort of substrate, so these values' errors may be larger. A transition metal's own line in a compound is less sure: r²SCAN missed 6 measured shifts of Ti, Cr, Fe and Co between gases by 0.45 eV on average, or 18% (HSE06 by 0.30 eV). The scale of Hf is set in a metallic crystal, and carries over to other materials less well. On such scales r²SCAN's binding energies of gases were off from measurements by -0.1 to +0.1 eV for Sn, -1.2 to -0.3 eV for Ti, -1.1 to -0.3 eV for Cr, +0.3 to +0.4 eV for Fe and +0.2 to +0.9 eV for Co (at most 0.3%), and no other element was tested. A distance between such a line and another element's has that error too, and shifts between like compounds should be surer. On the molecules by which we chose the PAW files, r²SCAN's shifts differed on average from those of all-electron PySCF, whose whole core relaxes, by 0.04 eV for Hf (2%; 3 molecules; 0.25 eV in the final-state part alone), 0.04 eV for N (1%; 8 molecules; 0.02 eV in the final-state part alone), 0.05 eV for C (1%; 10 molecules; 0.03 eV in the final-state part alone), 0.03 eV for O (2%; 8 molecules; 0.05 eV in the final-state part alone) and 0.18 eV for Si (7%; 6 molecules; 0.11 eV in the final-state part alone). In tests on a few insulators and semiconductors, a line moved by 0.03 eV on average and 0.16 at most with the holes twice as far apart, at the same coverage (21 holes, in PBEsol); by 0.03 eV on average and 0.10 at most with a thicker slab (9 holes, in PBEsol); by 0.01 eV on average and 0.08 at most with a finer k-mesh (15 holes, in PBEsol); by 0.03 eV on average and 0.13 at most with a cutoff of 600 eV and exact projectors (9 holes, in r²SCAN). Between our thin slabs of one compound, the distance of the substrate's own lines from each other varies by up to about 0.4 eV (0.7 in SrTiO₃). No shift of a surface species from a free molecule was checked against measurements, and such a one also has the error of the face's vacuum level. The lines are for this coverage, and include the field of the species in the other cells. In three PBEsol tests outside metals, a quarter of the coverage moved a line by 0.14 to 0.37 eV, or 14 to 27% of the species' change to the vacuum level. A line also depends on its structure: bonds 0.02 Å shorter moved one molecule's Hf 4f by 0.22 eV.", "substrate": {"about": "Its own lines are of a hole on one atom near the clean slab's middle, which is only 5 Å under its outermost atoms, moved by their initial-state shifts to the mean of that element's atoms there.", "binding_energy_eV": {"Si 2p3/2": {"r²SCAN": 108.69, "HSE06": 108.74, "PBEsol": 108.44}, "O 1s": {"r²SCAN": 538.0, "HSE06": 537.98, "PBEsol": 537.98}}, "electronic_permittivity_in_the_slab's_middle_in_r²SCAN": 2.4, "change_of_the_vacuum_level_from_the_clean_face's_in_r²SCAN_eV": -0.57}, "lines": [{"line": "Hf 4f7/2", "atom": "Hf1", "which_is": "Hf in C12H33HfN4, bonded to 4 N, and to O of the surface", "atoms_like_it_with_itself": 1, "bond_lengths_ang": {"N": [2.02, 2.03, 2.08, 2.37], "surface O": [2.22]}, "height_over_the_clean_face's_outermost_heavy_atom_ang": 2.5, "binding_energy_eV": {"r²SCAN": 20.63, "HSE06": 20.63, "PBEsol": 20.28}, "shifts": [{"from": "free Hf(NEtMe)4's Hf bonded to 4 N", "eV": {"r²SCAN": 0.49, "HSE06": 0.51, "PBEsol": 0.42}, "initial-state_part_in_r²SCAN_eV": 1.09, "final-state_part_in_r²SCAN_eV": -0.6}], "in_r²SCAN": {"bader_charge_without_and_with_the_hole_e": [2.39, 2.39], "species'_gain_of_bader_electrons_with_the_hole": 0.13, "correction_for_the_hole's_images_already_included_eV": 2.75}}, {"line": "N 1s", "atom": "N2", "which_is": "N in C12H33HfN4, bonded to H, 2 C and Hf", "atoms_like_it_with_itself": 1, "bond_lengths_ang": {"H": [1.02], "C": [1.48, 1.48], "Hf": [2.37]}, "hydrogen_bonds": ["donated to O, 2.05 Å from the H"], "height_over_the_clean_face's_outermost_heavy_atom_ang": 2.3, "binding_energy_eV": {"r²SCAN": 405.4, "HSE06": 405.49, "PBEsol": 405.42}, "shifts": [{"from": "free Hf(NEtMe)4's N bonded to 2 C and Hf", "eV": {"r²SCAN": 2.65, "HSE06": 2.68, "PBEsol": 2.49}, "initial-state_part_in_r²SCAN_eV": 2.71, "final-state_part_in_r²SCAN_eV": -0.06}], "in_r²SCAN": {"bader_charge_without_and_with_the_hole_e": [-1.21, -1.22], "species'_gain_of_bader_electrons_with_the_hole": 0.08, "correction_for_the_hole's_images_already_included_eV": 2.7}}, {"line": "C 1s", "atom": "C3", "which_is": "C in C12H33HfN4, bonded to 3 H and N", "atoms_like_it_with_itself": 2, "bond_lengths_ang": {"H": [1.09, 1.09, 1.1], "N": [1.45]}, "height_over_the_clean_face's_outermost_heavy_atom_ang": 1.6, "binding_energy_eV": {"r²SCAN": 290.15, "HSE06": 290.17, "PBEsol": 290.1}, "shifts": [{"from": "free Hf(NEtMe)4's C bonded to 3 H and N (the mean of 4 such atoms, at 290.79 eV in r²SCAN, which lie from 290.73 to 290.92)", "eV": {"r²SCAN": -0.63, "HSE06": -0.64, "PBEsol": -0.67}, "initial-state_part_in_r²SCAN_eV": 0.15, "final-state_part_in_r²SCAN_eV": -0.78}], "in_r²SCAN": {"bader_charge_without_and_with_the_hole_e": [0.36, -0.77], "species'_gain_of_bader_electrons_with_the_hole": 0.07, "range_of_the_like_atoms'_initial-state_shifts_from_this_one_eV": [0.0, 0.27], "correction_for_the_hole's_images_already_included_eV": 2.67}}, {"line": "C 1s", "atom": "C4", "which_is": "C in C12H33HfN4, bonded to 3 H and N", "atoms_like_it_with_itself": 2, "bond_lengths_ang": {"H": [1.09, 1.1, 1.1], "N": [1.45]}, "height_over_the_clean_face's_outermost_heavy_atom_ang": 2.3, "binding_energy_eV": {"r²SCAN": 290.82, "HSE06": 290.85, "PBEsol": 290.75}, "shifts": [{"from": "free Hf(NEtMe)4's C bonded to 3 H and N (the mean of 4 such atoms, at 290.79 eV in r²SCAN, which lie from 290.73 to 290.92)", "eV": {"r²SCAN": 0.03, "HSE06": 0.04, "PBEsol": -0.01}, "initial-state_part_in_r²SCAN_eV": 0.79, "final-state_part_in_r²SCAN_eV": -0.76}], "in_r²SCAN": {"bader_charge_without_and_with_the_hole_e": [0.34, -0.75], "species'_gain_of_bader_electrons_with_the_hole": 0.07, "range_of_the_like_atoms'_initial-state_shifts_from_this_one_eV": [0.0, 0.27], "correction_for_the_hole's_images_already_included_eV": 2.71}}, {"line": "N 1s", "atom": "N5", "which_is": "N in C12H33HfN4, bonded to 2 C and Hf", "atoms_like_it_with_itself": 3, "bond_lengths_ang": {"C": [1.45, 1.46], "Hf": [2.03]}, "height_over_the_clean_face's_outermost_heavy_atom_ang": 2.7, "binding_energy_eV": {"r²SCAN": 402.67, "HSE06": 402.71, "PBEsol": 402.81}, "shifts": [{"from": "free Hf(NEtMe)4's N bonded to 2 C and Hf", "eV": {"r²SCAN": -0.09, "HSE06": -0.1, "PBEsol": -0.13}, "initial-state_part_in_r²SCAN_eV": 0.58, "final-state_part_in_r²SCAN_eV": -0.67}], "in_r²SCAN": {"bader_charge_without_and_with_the_hole_e": [-1.29, -1.2], "species'_gain_of_bader_electrons_with_the_hole": 0.08, "range_of_the_like_atoms'_initial-state_shifts_from_this_one_eV": [-0.23, 0.09], "correction_for_the_hole's_images_already_included_eV": 2.73}}, {"line": "C 1s", "atom": "C6", "which_is": "C in C12H33HfN4, bonded to 2 H, N and C", "atoms_like_it_with_itself": 3, "bond_lengths_ang": {"H": [1.09, 1.1], "N": [1.45], "C": [1.53]}, "height_over_the_clean_face's_outermost_heavy_atom_ang": 5.5, "binding_energy_eV": {"r²SCAN": 290.65, "HSE06": 290.68, "PBEsol": 290.66}, "shifts": [{"from": "free Hf(NEtMe)4's C bonded to 2 H, N and C", "eV": {"r²SCAN": -0.17, "HSE06": -0.18, "PBEsol": -0.18}, "initial-state_part_in_r²SCAN_eV": 0.43, "final-state_part_in_r²SCAN_eV": -0.6}], "in_r²SCAN": {"bader_charge_without_and_with_the_hole_e": [0.42, -0.71], "species'_gain_of_bader_electrons_with_the_hole": 0.07, "range_of_the_like_atoms'_initial-state_shifts_from_this_one_eV": [-0.03, 0.07], "correction_for_the_hole's_images_already_included_eV": 2.92}}, {"line": "C 1s", "atom": "C7", "which_is": "C in C12H33HfN4, bonded to 2 H, N and C", "atoms_like_it_with_itself": 1, "bond_lengths_ang": {"H": [1.09, 1.1], "N": [1.48], "C": [1.51]}, "height_over_the_clean_face's_outermost_heavy_atom_ang": 3.3, "binding_energy_eV": {"r²SCAN": 291.55, "HSE06": 291.6, "PBEsol": 291.5}, "shifts": [{"from": "free Hf(NEtMe)4's C bonded to 2 H, N and C", "eV": {"r²SCAN": 0.73, "HSE06": 0.75, "PBEsol": 0.67}, "initial-state_part_in_r²SCAN_eV": 1.22, "final-state_part_in_r²SCAN_eV": -0.49}], "in_r²SCAN": {"bader_charge_without_and_with_the_hole_e": [0.36, -0.77], "species'_gain_of_bader_electrons_with_the_hole": 0.07, "correction_for_the_hole's_images_already_included_eV": 2.75}}, {"line": "C 1s", "atom": "C8", "which_is": "C in C12H33HfN4, bonded to 3 H and C", "atoms_like_it_with_itself": 3, "bond_lengths_ang": {"H": [1.09, 1.09, 1.09], "C": [1.53]}, "height_over_the_clean_face's_outermost_heavy_atom_ang": 6.5, "binding_energy_eV": {"r²SCAN": 290.01, "HSE06": 290.02, "PBEsol": 290.02}, "shifts": [{"from": "free Hf(NEtMe)4's C bonded to 3 H and C", "eV": {"r²SCAN": -0.1, "HSE06": -0.09, "PBEsol": -0.09}, "initial-state_part_in_r²SCAN_eV": 0.49, "final-state_part_in_r²SCAN_eV": -0.59}], "in_r²SCAN": {"bader_charge_without_and_with_the_hole_e": [0.01, -1.11], "species'_gain_of_bader_electrons_with_the_hole": 0.07, "correction_for_the_hole's_images_already_included_eV": 3.0}}, {"line": "C 1s", "atom": "C9", "which_is": "C in C12H33HfN4, bonded to 3 H and C", "atoms_like_it_with_itself": 1, "bond_lengths_ang": {"H": [1.09, 1.09, 1.09], "C": [1.51]}, "height_over_the_clean_face's_outermost_heavy_atom_ang": 3.5, "binding_energy_eV": {"r²SCAN": 290.67, "HSE06": 290.69, "PBEsol": 290.62}, "shifts": [{"from": "free Hf(NEtMe)4's C bonded to 3 H and C", "eV": {"r²SCAN": 0.56, "HSE06": 0.58, "PBEsol": 0.51}, "initial-state_part_in_r²SCAN_eV": 1.07, "final-state_part_in_r²SCAN_eV": -0.51}], "in_r²SCAN": {"bader_charge_without_and_with_the_hole_e": [0.0, -1.11], "species'_gain_of_bader_electrons_with_the_hole": 0.06, "correction_for_the_hole's_images_already_included_eV": 2.77}}, {"line": "O 1s", "atom": "O10", "which_is": "surface O bonded to Si, and to Hf of the species", "atoms_like_it_with_itself": 1, "bond_lengths_ang": {"Si": [1.61], "species Hf": [2.22]}, "hydrogen_bonds": ["accepted from O, 1.62 Å from the H"], "height_over_the_clean_face's_outermost_heavy_atom_ang": 0.3, "binding_energy_eV": {"r²SCAN": 536.15, "HSE06": 536.14, "PBEsol": 536.21}, "shifts": [{"from": "the substrate's own line", "eV": {"r²SCAN": -1.85, "HSE06": -1.85, "PBEsol": -1.77}, "initial-state_part_in_r²SCAN_eV": -1.15, "final-state_part_in_r²SCAN_eV": -0.7}], "in_r²SCAN": {"bader_charge_without_and_with_the_hole_e": [-1.53, -0.87], "correction_for_the_hole's_images_already_included_eV": 2.6}}], "agreement_of_the_functionals": {"shifts_whose_sign_they_agree_on": 7, "shifts_whose_sign_they_disagree_on": 0, "other_shifts_within_0.1_eV_of_zero_in_one_or_more": 3, "their_mean_span": "0.06 eV, or 9% of the shifts' mean size"}, "clean_face's_top_atoms'_binding_energies_in_r²SCAN_eV": ["O bonded to H and Si, 0.3 Å deep: 538.32", "O bonded to 2 Si, 1.5 Å deep: 538.17", "O bonded to 2 Si, 2.3 Å deep: 538.12"], "structure": {"about": "In Å, with z along the outward normal. The atoms with lines are numbered, and the rest of the species and the slab's nearest atoms follow.", "cell_ang": [[12.878, 0.0, 0.0], [-6.439, 11.153, 0.0], [0.0, 0.0, 27.0]], "atoms": ["Hf1 0.00 0.00 0.00", "N2 -1.27 1.98 -0.26", "C3 -1.88 -2.25 -0.92", "C4 2.50 1.20 -0.23", "N5 -1.01 -1.76 0.13", "C6 0.96 0.70 2.95", "C7 -1.28 3.06 0.76", "C8 1.38 -0.42 3.90", "C9 0.08 3.70 0.92", "O10 -0.22 0.21 -2.20", "H 1.70 1.85 -0.61", "C -2.28 -3.12 1.83", "C -0.93 -2.71 1.24", "H -2.87 -2.25 2.10", "H -2.86 -3.73 1.13", "H -2.11 -3.72 2.73", "H -0.41 -3.62 0.90", "H -0.31 -2.26 2.02", "H -1.84 -1.60 -1.80", "H -1.59 -3.27 -1.23", "H -2.92 -2.30 -0.61", "N -0.12 0.34 2.05", "C -1.38 0.24 2.76", "H 1.70 -1.30 3.34", "H 0.56 -0.72 4.56", "H 2.21 -0.10 4.53", "H 0.68 1.58 3.54", "H 1.84 0.98 2.36", "H -1.39 -0.60 3.47", "H -2.21 0.07 2.07", "H -1.60 1.15 3.35", "C 2.62 -2.46 0.58", "C 3.06 -1.01 0.52", "N 2.01 -0.13 0.04", "H 2.28 -2.80 -0.40", "H 1.79 -2.59 1.28", "H 3.44 -3.09 0.91", "H 3.39 -0.68 1.52", "H 3.94 -0.92 -0.13", "H -0.91 2.42 -1.11", "H 3.29 1.21 -0.99", "H 2.91 1.70 0.67", "C -2.64 1.53 -0.56", "H 0.01 4.53 1.62", "H 0.45 4.09 -0.03", "H 0.80 2.99 1.32", "H -2.02 3.81 0.45", "H -1.62 2.62 1.70", "H -3.26 2.36 -0.92", "H -3.10 1.13 0.35", "H -2.62 0.75 -1.32", "Si 0.37 -0.70 -3.38", "H -0.10 1.74 -2.72", "O 0.14 2.71 -2.85", "H 4.29 0.28 -2.77", "H -0.66 -4.86 -2.57", "O -3.84 -0.50 -2.89", "O 4.70 1.16 -2.92", "H 2.06 3.12 -2.67", "O 3.98 -1.45 -2.58", "H 3.02 -1.65 -2.57", "O -4.41 -3.16 -2.55", "H -4.26 -1.37 -2.75", "O 1.61 0.10 -4.10", "O 3.02 3.30 -2.62", "H -4.90 3.47 -2.72", "O -2.19 -3.06 -4.03", "O -5.29 1.78 -2.59", "H 0.68 -2.88 -2.62", "O 0.30 -4.69 -2.52", "O 1.13 -2.05 -2.86", "O -0.72 -1.02 -4.57", "O -2.66 -5.23 -2.86", "O -1.55 4.78 -2.50", "Si -0.63 3.94 -3.57"]}, "run_times": ["the ground state of a slab in VASP, in PBEsol and then r²SCAN and then HSE06, with its answer to a field (196 atoms): 2,306 s on 16 vCPUs (Intel Xeon).", "a core hole of a slab in VASP, in PBEsol and then r²SCAN and then HSE06, 10 runs (196 atoms): 1,345 to 2,249 s each on 16 vCPUs (AMD EPYC, Intel Xeon)."]}